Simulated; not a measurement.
{"material": "GeH on PbI₂", "family": "stacked monolayers of unlike semiconductors", "design": {"first": "PbI2", "second": "GeH"}, "what": "The band offsets of one monolayer on another. The barrier for an electron is the second sheet's conduction edge less the first's, and for a hole the first's valence edge less the second's. Where a sheet's two faces are of different elements, the one named last faces the other sheet. A polar sheet's free structure may be given either way up. No sheet's stability was tested. Structures are Cartesian, in Å.", "method": "The programs are VASP 6.6.1 (our patched build r9) and our DFT code, both without spin polarisation. Each free sheet is relaxed in r²SCAN+rVV10 in VASP, within its structure type, after a rough relaxation in PBEsol. Its band edges against the vacuum are from HSE06 in VASP, plus a shift by spin–orbit coupling. Its r²SCAN edges, which are given for comparison, are also VASP's, without the coupling. For PbI₂, the spin–orbit shift is the difference between HSE06's bands with and without the coupling, in our DFT code. That sheet's bands are then interpolated onto a finer k-mesh, with the help of r²SCAN's bands with the coupling, also from our DFT code. For GeH, the spin–orbit shift is from r²SCAN in VASP. A slightly strained common cell gives the spacing, the binding and the dipole that joining makes, which is added to the offsets. The stack is relaxed in r²SCAN+rVV10 in VASP, with no dipole correction, and then in our DFT code, with a dipole correction, to forces of 0.03 eV/Å. Its binding and dipole are from single points in r²SCAN+rVV10 in our DFT code, with a dipole correction and without spin–orbit coupling. The common cell stands for a twisted or incommensurate stack, on which the spacing and binding depend. The sheets' mixing of states and screening of each other are left out, as are excitons, and an alloy is one ordered cell. The check against measurements used only VASP, with spin–orbit shifts from r²SCAN, so the steps in our DFT code are untested against measurement.", "check_against_measurements": {"summary": "No barrier for electrons was scored against a measurement in this family. Five between dichalcogenides of Mo, W or Pt were missed by 0.07 eV on average (Baranowski 2017, Li 2021, Catanzaro 2023, Zhao 2024, Zhang 2025). The one that was found for another sheet, from MoS₂ into BN, is converted from two measurements for holes that disagree (Xing 2020, Huberich 2026), and the calculation is 1.3 eV under their mean. The barrier for holes failed its check, mostly through doubtful measurements that it missed by up to 2.8 eV, as from WSe₂ into SnS₂ (Zribi 2019). It was 0.4 to 0.5 eV too small into BN from three dichalcogenides (Ulstrup 2019, Sushko 2020, Magorrian 2022), and 0.4 too large from MoSe₂ into PbI₂ (Xiao 2020). From WS₂ into GaS it is 0.97 eV, against 0.58 for stoichiometric GaS and 0.92 for a sulphur-poor film (Lu 2021). The least change below is a guess from those misses. No binding energy was checked.", "properties": {"barrier for electrons": {"bar": "unchecked", "least_change_taken_as_resolved": "0.6 eV"}}, "failed": {"barrier for holes": "an error in a change of 1.12 eV, against a bar of 0.35 and 1.07 for predicting no change, mostly through three doubtful measurements among nine"}}, "caution": "Some of these results are doubtful; see the notes after them.", "first": {"name": "PbI2", "formula": "PbI2", "structure_type": "octahedra, like CdI₂", "edges_against_the_facing_vacuum_eV": {"r2SCAN": {"valence": -6.648, "conduction": -3.652}, "HSE06": {"valence": -6.923, "conduction": -3.611}, "HSE06_with_spin_orbit_shift": {"valence": -6.747, "conduction": -4.297}}, "edges_in_this_cell's_zone": ["0.29 Å⁻¹ from Γ", "Γ"], "gap_eV": 2.45, "least_direct_gap_eV": 2.702, "vacuum_rise_from_far_to_facing_side_eV": 0.0, "before_relaxing": {"symbols": ["I", "Pb", "I"], "cell": [[4.4902, 0.0, 0.0], [-2.2451, 3.888627, 0.0], [0.0, 0.0, 17.543427]], "positions": [[0.0, 2.592418, 7.0], [0.0, 0.0, 8.771713], [2.2451, 1.296209, 10.543427]]}, "relaxed": {"symbols": ["I", "Pb", "I"], "cell": [[4.564774, 0.0, 0.0], [-2.282387, 3.95321, 0.0], [0.0, 0.0, 17.767776]], "positions": [[-0.0, 2.635473, 7.0], [-0.0, 0.0, 8.883888], [2.282387, 1.317737, 10.767776]]}}, "second": {"name": "GeH", "formula": "GeH", "structure_type": "a honeycomb capped on both sides", "edges_against_the_facing_vacuum_eV": {"r2SCAN": {"valence": -5.007, "conduction": -3.434}, "HSE06": {"valence": -5.224, "conduction": -3.176}, "HSE06_with_spin_orbit_shift": {"valence": -5.13, "conduction": -3.178}}, "edges_in_this_cell's_zone": ["Γ", "Γ"], "gap_eV": 1.952, "least_direct_gap_eV": 1.952, "vacuum_rise_from_far_to_facing_side_eV": -0.0, "before_relaxing": {"symbols": ["H", "Ge", "Ge", "H"], "cell": [[4.008, 0.0, 0.0], [-2.004, 3.47103, 0.0], [0.0, 0.0, 17.656641]], "positions": [[0.0, 0.0, 7.0], [0.0, 0.0, 8.51], [-0.0, 2.31402, 9.146641], [-0.0, 2.31402, 10.656641]]}, "relaxed": {"symbols": ["H", "Ge", "Ge", "H"], "cell": [[3.999243, 0.0, 0.0], [-1.999622, 3.463446, 0.0], [0.0, 0.0, 17.814581]], "positions": [[0.0, 0.0, 7.0], [0.0, 0.0, 8.537005], [0.0, 2.308964, 9.277576], [0.0, 2.308964, 10.814581]]}}, "alignment": "type II, with electrons in PbI₂ and holes in GeH, 0.80 eV apart", "barriers_from_first_into_second_eV": {"electron": 1.15, "hole": -1.648}, "stack": {"principal_strains": [[-0.0033, -0.0033], [0.0033, 0.0033]], "spacing_A": 2.705, "rigid_binding_meV_per_A2": 7.07, "rise_of_second_sheet_by_the_dipole_eV": 0.031, "before_relaxing": {"symbols": ["I", "Pb", "I", "I", "Pb", "I", "I", "Pb", "I", "I", "Pb", "I", "I", "Pb", "I", "I", "Pb", "I", "I", "Pb", "I", "H", "Ge", "Ge", "H", "H", "Ge", "Ge", "H", "H", "Ge", "Ge", "H", "H", "Ge", "Ge", "H", "H", "Ge", "Ge", "H", "H", "Ge", "Ge", "H", "H", "Ge", "Ge", "H", "H", "Ge", "Ge", "H", "H", "Ge", "Ge", "H"], "cell": [[12.037559, 0.0, 0.0], [-6.018779, 10.424831, 0.0], [0.0, 0.0, 24.498357]], "positions": [[5.158954, 0.992841, 7.0], [7.738431, 1.489262, 8.883888], [6.018779, 3.474944, 10.767776], [4.299129, 5.460626, 7.0], [6.878605, 5.957046, 8.883888], [5.158954, 7.942728, 10.767776], [0.859826, 2.482103, 7.0], [3.439303, 2.978523, 8.883888], [1.719651, 4.964205, 10.767776], [3.439303, 9.928411, 7.0], [0.0, 0.0, 8.883888], [10.317907, 1.985682, 10.767776], [1e-06, 6.949888, 7.0], [2.579477, 7.446308, 8.883888], [0.859826, 9.43199, 10.767776], [8.598257, 3.971364, 7.0], [-0.859825, 4.467785, 8.883888], [-2.579477, 6.453467, 10.767776], [-4.299127, 8.439149, 7.0], [-1.719651, 8.93557, 8.883888], [2.579477, 0.49642, 10.767776], [-3.702519, 7.119887, 17.498357], [-3.702519, 7.119887, 15.961352], [-1.69626, 5.961573, 15.220781], [-1.69626, 5.961573, 13.683776], [0.31, 7.119887, 17.498357], [0.31, 7.119887, 15.961352], [2.31626, 5.961573, 15.220781], [2.31626, 5.961573, 13.683776], [4.32252, 7.119887, 17.498357], [4.32252, 7.119887, 15.961352], [6.328779, 5.961573, 15.220781], [6.328779, 5.961573, 13.683776], [-1.69626, 3.644944, 17.498357], [-1.69626, 3.644944, 15.961352], [0.31, 2.486629, 15.220781], [0.31, 2.486629, 13.683776], [2.31626, 3.644944, 17.498357], [2.31626, 3.644944, 15.961352], [4.322519, 2.486629, 15.220781], [4.322519, 2.486629, 13.683776], [6.328779, 3.644944, 17.498357], [6.328779, 3.644944, 15.961352], [8.335039, 2.486629, 15.220781], [8.335039, 2.486629, 13.683776], [0.31, 0.17, 17.498357], [0.31, 0.17, 15.961352], [-3.702519, 9.436516, 15.220781], [-3.702519, 9.436516, 13.683776], [4.32252, 0.17, 17.498357], [4.32252, 0.17, 15.961352], [0.31, 9.436516, 15.220781], [0.31, 9.436516, 13.683776], [8.335039, 0.17, 17.498357], [8.335039, 0.17, 15.961352], [4.32252, 9.436516, 15.220781], [4.32252, 9.436516, 13.683776]]}, "relaxed": {"symbols": ["I", "Pb", "I", "I", "Pb", "I", "I", "Pb", "I", "I", "Pb", "I", "I", "Pb", "I", "I", "Pb", "I", "I", "Pb", "I", "H", "Ge", "Ge", "H", "H", "Ge", "Ge", "H", "H", "Ge", "Ge", "H", "H", "Ge", "Ge", "H", "H", "Ge", "Ge", "H", "H", "Ge", "Ge", "H", "H", "Ge", "Ge", "H", "H", "Ge", "Ge", "H", "H", "Ge", "Ge", "H"], "cell": [[12.037559, 0.0, 0.0], [-6.018779, 10.424831, 0.0], [0.0, 0.0, 24.447986]], "positions": [[5.269336, 0.999057, 7.088213], [7.845752, 1.506235, 8.984337], [6.129943, 3.4951, 10.887119], [4.395773, 5.471385, 7.072767], [6.97509, 5.964125, 8.969242], [5.276091, 7.924206, 10.890497], [0.949034, 2.485883, 7.121999], [3.553331, 2.990987, 8.978728], [1.815563, 4.937382, 10.872127], [3.559336, 9.928886, 7.120819], [0.106222, 0.009742, 9.025606], [10.401268, 1.988068, 10.901799], [0.098246, 6.95602, 7.120885], [2.693653, 7.440051, 8.991031], [0.99752, 9.445455, 10.860834], [8.707909, 3.979335, 7.083777], [-0.772106, 4.471298, 9.001439], [-2.5146, 6.483345, 10.864943], [-4.19267, 8.471392, 7.1116], [-1.614158, 8.960253, 8.993646], [2.700728, 0.544434, 10.891879], [-3.867645, 7.103778, 17.407528], [-3.775147, 7.097798, 15.874456], [-1.716818, 5.96023, 15.256808], [-1.599456, 6.034175, 13.727785], [0.275127, 7.086848, 17.621113], [0.257638, 7.11006, 16.087813], [2.238437, 5.99527, 15.223203], [2.126827, 6.092808, 13.694927], [4.390617, 7.17838, 17.353097], [4.29603, 7.137408, 15.819882], [6.2805, 5.962838, 15.040177], [6.313086, 6.004005, 13.505026], [-1.750572, 3.477094, 17.351339], [-1.751394, 3.598358, 15.819413], [0.266177, 2.495232, 15.029336], [0.287108, 2.545914, 13.494624], [2.264484, 3.556216, 17.351801], [2.260508, 3.637188, 15.817376], [4.24729, 2.469883, 15.045265], [4.211875, 2.423728, 13.510325], [6.259422, 3.638641, 17.278159], [6.262426, 3.636855, 15.740985], [8.27451, 2.470198, 15.0409], [8.292572, 2.431554, 13.505633], [0.227454, 0.1941, 17.276747], [0.245759, 0.170216, 15.739419], [-3.755439, 9.399977, 15.099714], [-3.694251, 9.335947, 13.566759], [4.131848, 0.266883, 17.41247], [4.22287, 0.183948, 15.881439], [0.226904, 9.405024, 15.286135], [0.195326, 9.286915, 13.755934], [8.3671, 0.251963, 17.392759], [8.279504, 0.181582, 15.860796], [4.236768, 9.444308, 15.054008], [4.164448, 9.447646, 13.519996]]}}, "notes_on_the_results": {"warnings": ["In this cell GeH ripples by 0.3 Å from crest to trough, in r²SCAN+rVV10. The spacing is between the faces' mean heights, and the binding is against the sheets held in that shape."]}, "run_times": ["HSE06 bands of a free sheet in our DFT code, on 12×12 k-points (3 atoms): 80 s on 16 vCPUs (Intel Xeon).", "HSE06 bands of a free sheet with spin–orbit coupling in our DFT code, on 12×12 k-points (3 atoms): 552 s on 16 vCPUs (Intel Xeon).", "r²SCAN bands of a free sheet with spin–orbit coupling in our DFT code, on 24×24 k-points (3 atoms): 36 s on 16 vCPUs (Intel Xeon).", "relaxation in r²SCAN+rVV10, in our DFT code (57 atoms): 130 s on 8 vCPUs (Intel Xeon).", "single point in r²SCAN+rVV10, in our DFT code, 3 runs (21 to 57 atoms): 19 to 34 s each on 8 vCPUs (AMD EPYC)."]}